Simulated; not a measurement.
{"formula": "CsLaCuCl5", "space_group": "C2/c", "property": "band gap", "method": {"name": "HSE06, without phonons or spin–orbit coupling, but for the values that name the coupling", "program": "dft", "known_error": "In our tests on 80 compounds of Cu or Ag, HSE06 missed the measured gap by 0.35 eV on average, and was usually too narrow."}, "notes": ["The change that spin–orbit coupling makes to the gap is from HSE06 made self-consistent with it.", "The remaining notes are on the crystal's structure and ground state.", "r²SCAN binds monovalent Cu in halides too weakly against divalent Cu and the metal, by 0.3 to 0.5 eV for each Cu atom in our tests against measurement. So it makes the real CuCl, CuBr and CuI unstable, and halides with less Cu too stable."], "values": {"band_gap_eV": 3.89, "gap_type": "direct", "valence_top_at": "Γ", "conduction_bottom_at": "Γ", "least_direct_gap_eV": 3.89, "band_gap_with_spin_orbit_eV": 3.85, "least_direct_gap_with_spin_orbit_eV": 3.85}, "structure": {"cell": {"a": 8.931, "b": 12.105, "c": 10.185, "beta": 110.52}, "sites": [["Cs", "4e", 0, 0.3608, 0.25], ["La", "4a", 0, 0, 0], ["Cu", "4e", 0, 0.6878, 0.25], ["Cl", "4e", 0, 0.0879, 0.25], ["Cl", "8f", 0.1081, 0.2071, 0.6146], ["Cl", "8f", 0.1897, 0.4145, 0.9269]], "relaxed_in": "r²SCAN+rVV10", "starting_structure": "a calculated one from the Alexandria database"}, "ground_state": {"method": "r²SCAN+rVV10", "program": "dft", "energy_above_hull_meV_per_atom": 107, "band_gap_eV": 2.52, "magnetic_order": "none"}, "run_times": {"this_property": ["HSE06 single point with band energies (16 atoms, 3×3×3 k-mesh, bands at 7 k-points): 31 s on 32 vCPUs (Intel Xeon).", "HSE06 single point with band energies (16 atoms, 8 k-points, bands at 5 k-points): 32 s on 16 vCPUs (Intel Xeon).", "r²SCAN+SOC single point with band energies (16 atoms, 12 k-points, with a search for the band edges over many further k-points): 43 s on 16 vCPUs (Intel Xeon).", "HSE06+SOC single point (16 atoms, 8 k-points): 1.9 min on 16 vCPUs (Intel Xeon).", "r²SCAN single point (16 atoms, 3×3×3 k-mesh): 20 s on 4 vCPUs (Intel Xeon).", "r²SCAN single point (16 atoms, 84 k-points): 13 s on 16 vCPUs (Intel Xeon).", "r²SCAN single point with band energies, 2 runs (16 atoms, 3×3×3 k-mesh): 17 s (bands at 55 k-points) and 18 s (bands at 42 k-points) on 16 vCPUs (Intel Xeon).", "Together these used 81 vCPU-minutes."]}}